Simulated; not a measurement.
{"formula": "CaInAlS4", "space_group": "Cmcm", "property": "lattice thermal conductivity", "of": {"temperature_K": 600}, "method": {"name": "the phonons' Boltzmann equation with three-phonon, four-phonon and isotope scattering, and wave-like tunnelling between branches, on forces from r²SCAN", "program": "The DFT code, phono3py 4.13 and FourPhonon 1.3, with our own scripts for the force constants", "known_error": "In our test of r²SCAN near 300 K on 7 crystals with such strongly damped phonons, it was typically a factor of 1.4 from the measured value, and mostly too low."}, "notes": ["In and Al are ordered here on sites with like surroundings, over which a real sample may mix them at random. The conductivity is the ordered model's. Scattering by disorder is left out, so the disordered alloy's may be several times lower, above all where it mixes unlike masses.", "The conductivity is a mean over directions, for the perfect lattice as it is at 0 K, whether or not that survives to this temperature.", "The force constants were fitted to the forces in 100 randomly displaced supercells, with Born charges found by perturbation theory with r²SCAN.", "The strongest bonds set the cubic forces' share, which says little of a loosely held atom.", "The carriers' medians are weighted by the heat that each mode carries, and that of the free path needn't be the product of the other two. These medians follow whichever modes still carry the heat, so more scattering can raise them.", "The carriers' speed along a direction is only its part that way, and the figures that name no direction are of the mean.", "Branches are counted from the lowest at each wavevector.", "The phonons' mesh has 630 wavevectors, and a listed mode's share of the heat is that of all its equivalent wavevectors together. The modes nearest Γ also stand for the longer waves that the mesh misses, so their shares, and those of the lowest frequencies, depend on the mesh. The four-phonon rates are sampled at random, so the lifetime and share of a mode that is scattered mostly that way can be far off.", "Tunnelling between branches is in the conductivity, and is left out of the shares of the heat and of the medians.", "An element's sites are numbered in the order in which the structure lists them.", "Wavevectors q are in the reciprocal axes of the conventional cell. After ≡ comes the shortest equivalent one.", "The remaining notes are on the crystal's structure and ground state.", "The gap in r²SCAN is typically 20 to 30% too narrow, by our tests."], "caution": "Some of these results are doubtful; see the notes after them.", "values": {"conductivity_W_per_m_K": 2.2, "conductivity_by_axis_W_per_m_K": {"a": 2.1, "b": 1.5, "c": 3.0}, "isotopically_pure_conductivity_W_per_m_K": 2.2, "conductivity_in_100_nm_grains_W_per_m_K": 1.8, "conductivity_by_axis_within_one_100_nm_grain_W_per_m_K": {"a": 1.7, "b": 1.2, "c": 2.4}, "frequency_below_which_heat_is_carried_in_100_nm_grains_cm-1": {"50%": 54, "90%": 171}, "percent_of_heat_by_the_lowest_three_branches_in_100_nm_grains": 55, "lattice_thermal_diffusivity_mm2_per_s": 1.3, "isochoric_heat_capacity_MJ_per_m3_K": 1.66, "heat_carriers": {"median_free_path_nm": 14, "median_speed_km_per_s": 2.5, "median_lifetime_ps": 5.2, "percent_of_heat_capacity_that_carries_half_the_heat": 1.4}, "heat_carriers_along_the_best_direction": {"median_speed_km_per_s": 2.3, "median_lifetime_ps": 5.1, "percent_of_heat_capacity_that_carries_half_the_heat": 0.85}, "heat_carriers_along_the_worst_direction": {"median_speed_km_per_s": 2.1, "median_lifetime_ps": 6.1, "percent_of_heat_capacity_that_carries_half_the_heat": 0.35}, "frequency_below_which_heat_is_carried_cm-1": {"50%": 46, "90%": 147}, "percent_of_heat_by_frequency_cm-1": {"0 to 25": 12, "25 to 50": 42, "50 to 75": 19, "75 to 100": 10, "100 to 125": 5, "125 to 150": 2, "150 to 175": 2, "175 to 200": 2, "200 to 225": 2, "over 225": 3}, "percent_of_heat_by_branch": {"1": 23, "2": 27, "3": 14, "4": 3, "5": 4, "6": 4, "7 to 42": 26}, "modes_that_carry_the_most_heat": [{"branch": 3, "at": "q = (0, 0, 1/7)", "equivalent_wavevectors": 2, "frequency_cm-1": 38, "speed_km_per_s": 5.9, "lifetime_ps": 22, "percent_of_heat": 3.3}, {"branch": 2, "at": "q = (1/9, 0, 0)", "equivalent_wavevectors": 2, "frequency_cm-1": 11, "speed_km_per_s": 2.1, "lifetime_ps": 180, "percent_of_heat": 2.5}, {"branch": 3, "at": "q = (1/9, 0, 1/7)", "equivalent_wavevectors": 4, "frequency_cm-1": 41, "speed_km_per_s": 5.4, "lifetime_ps": 12, "percent_of_heat": 2.4}, {"branch": 2, "at": "q = (0, 0, 1/7)", "equivalent_wavevectors": 2, "frequency_cm-1": 14, "speed_km_per_s": 2.8, "lifetime_ps": 61, "percent_of_heat": 2.0}, {"branch": 2, "at": "q = (0, 1/5, 0)", "equivalent_wavevectors": 2, "frequency_cm-1": 12, "speed_km_per_s": 2.1, "lifetime_ps": 110, "percent_of_heat": 1.9}, {"branch": 3, "at": "q = (1/9, 1/5, 0)", "equivalent_wavevectors": 4, "frequency_cm-1": 39, "speed_km_per_s": 5.2, "lifetime_ps": 11, "percent_of_heat": 1.8}, {"branch": 2, "at": "q = (0, 1/5, 1/7)", "equivalent_wavevectors": 4, "frequency_cm-1": 29, "speed_km_per_s": 3.4, "lifetime_ps": 23, "percent_of_heat": 1.7}, {"branch": 1, "at": "q = (1/9, 0, 1/7)", "equivalent_wavevectors": 4, "frequency_cm-1": 17, "speed_km_per_s": 2.5, "lifetime_ps": 42, "percent_of_heat": 1.7}], "heat_capacity_weighted_anharmonic_linewidth_percent_of_frequency": 5.0, "that_linewidth_without_four_phonon_scattering_percent": 2.9, "cubic_forces_at_classical_thermal_displacements_percent_of_harmonic": 28, "four_phonon_percent_of_heat_carrying_phonons_scattering": 29, "tunnelling_percent_of_conductivity": 14}, "structure": {"cell": {"a": 7.555, "b": 11.586, "c": 7.733}, "sites": [["Ca", "4a", 0, 0, 0], ["In", "4c", 0, 0.3543, 0.25], ["Al", "4c", 0, 0.6413, 0.25], ["S", "8f", 0, 0.242, 0.5186], ["S", "8g", 0.2287, 0.5123, 0.25]], "relaxed_in": "r²SCAN", "starting_structure": "a calculated one from the Alexandria database"}, "ground_state": {"method": "r²SCAN", "program": "dft", "energy_above_hull_meV_per_atom": 35, "magnetic_order": "none"}, "notes_on_the_results": {"notes": ["The conductivity would be 50% higher without four-phonon scattering, and 1% lower in the relaxation-time approximation.", "Our own correction for the longest sound waves, which phono3py's mesh samples poorly, gives 9% of the conductivity.", "The grains' walls are taken to scatter every phonon. The conductivity in grains includes 0.30 W/(m K) of tunnelling, which was calculated again with the walls' scattering added to the modes' widths. The values by axis within one grain include tunnelling.", "Tunnelling isn't calculated again for the mean values without four-phonon scattering and with one isotope of each element, but is held at 0.30 W/(m K).", "By the fitted force constants, the lowest optical mode at Γ is 40 cm⁻¹, moving the atoms mostly along c, with 62% of its kinetic energy on In and 28% on S (28% on S1); and the lowest mode of the waves that double the cell, at the zone-boundary point q = (1, 0, 0) ≡ (0, 1, 0), is 27 cm⁻¹, moving the atoms mostly along c, with 49% of its kinetic energy on In and 36% on S (24% on S1 and 12% on S2). Under 40 cm⁻¹ the fit can be off by tens of cm⁻¹, and can hide a weak instability. A mode can be low because its atoms are heavy, so these shares needn't show which atom is held most loosely.", "At 600 K its phonons are strongly damped. Heat then also shifts their frequencies, which is left out, and can change the value by a third or more.", "A separate calculation of its harmonic spectrum, by frozen waves, found no imaginary mode at its own wavevectors."]}, "run_times": {"this_property": ["Drawing of randomly displaced supercells: 2 s on 4 vCPUs (AMD EPYC).", "r²SCAN single point, 104 runs: from 5 s (42 atoms, 2×2×2 k-mesh) to 54 s (70 atoms, 18 k-points) on 16 vCPUs, summing to 23 min.", "r²SCAN DFPT permittivity and Born charges with their ground state (14 atoms, 48 k-points, further k-points of its own for the field's response): 32 s on 16 vCPUs (AMD EPYC).", "phono3py and FourPhonon, phonon Boltzmann transport with three-phonon scattering and randomly sampled four-phonon processes, after a fit of force constants to given forces (14 atoms, 630 three-phonon q-points): 3.5 min on 16 vCPUs (AMD EPYC).", "Together these used 7.2 vCPU-hours."]}}